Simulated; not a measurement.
{"formula": "Rb2HgF4", "space_group": "I4/mmm", "property": "refractive index and optical absorption", "method": {"name": "r²SCAN by independent particles, moved to HSE06's gap, without excitons, local fields, phonons or spin–orbit coupling", "program": "dft", "known_error": "In our tests on 54 crystals with direct gaps over 1.2 eV, it missed the refractive index measured below the gap by 3% on average, while Abbe numbers were about a quarter too high, and absorption near the edge was often only half the measured."}, "notes": ["If p, d or f levels of Hg form a band edge, spin–orbit coupling mixes them, which can brighten a weak or forbidden transition, though not one that parity forbids, and can shrink the spread between polarisations.", "The onsets share the error of HSE06's gap. In our tests on 150 semiconductors to which it gave 1 to 4 eV, HSE06 missed the measured gap by 0.3 eV on average, and was up to about 1 eV too narrow in ionic ones.", "Coordinates of k are in the reciprocal axes of the conventional cell.", "The remaining notes are on the crystal's structure and ground state.", "A real form can lie above another if it is made at high pressure or temperature. DFT can also misrank two forms, as r²SCAN puts rutile above anatase, and hcp Co above bcc.", "The gap of a halide in r²SCAN is typically 25 to 35% too narrow, by our tests.", "With spin–orbit coupling a gap in r²SCAN is usually too narrow, so it needn't be nearer the real one than the gap without."], "caution": "Some of these results are doubtful; see the notes after them.", "structure": {"cell": {"a": 4.582, "c": 13.748}, "sites": [["Rb", "4e", 0, 0, 0.3594], ["Hg", "2a", 0, 0, 0], ["F", "4c", 0, 0.5, 0], ["F", "4e", 0, 0, 0.1631]], "relaxed_in": "r²SCAN", "starting_structure": "a calculated one from the Materials Project"}, "values": {"refractive_index_at_long_wavelengths": 1.53, "electronic_permittivity": 2.34, "refractive_index_at_589_nm": 1.55, "refractive_index_at_589_nm_by_polarisation": {"across c": 1.55, "along c": 1.54}, "birefringence_at_long_wavelengths": 0.005, "birefringence_at_589_nm": 0.008, "abbe_number": 41, "onset_of_direct_absorption_at_1_per_μm_eV": 5.23, "onset_above_band_gap_eV": 1.61, "onset_of_direct_absorption_at_10_per_μm_eV": 5.3, "direct_absorption_at_589_nm_per_μm": 0, "efficiency_of_an_ideal_solar_cell_0.5_μm_thick_by_direct_absorption_percent": 0.0}, "ground_state": {"method": "r²SCAN", "program": "dft", "energy_above_hull_meV_per_atom": 6, "magnetic_order": "none"}, "notes_on_the_results": {"notes": ["Every transition is moved up by 1.29 eV, which makes the least direct gap 5.23 eV, as in HSE06. The band gap in HSE06 is 3.62 eV, and without phonons nothing is absorbed between the two.", "The transition across r²SCAN's least direct gap, at a point near k = (0.2, 0, 0), is weak: its Kane energy 2|p|²/m is 0.89 eV, as a mean over polarisations (1.3 across c and 0.00 along c). The first transition at that point whose mean Kane energy is 1 eV or more lies 1.19 eV higher. But absorption is strong just above that gap, so the transition across the least direct gap doesn't describe the edge.", "Some polarisation reaches 1 per μm at 5.23 eV, and at 5.92 eV all of them do, a spread of 0.70 eV. By axis, it is first reached at 5.23 eV across c and 5.92 eV along c.", "Up to 12 eV, the mean ε₂, smoothed, has peaks of 1.3 at 5.6 eV, 1.9 at 6.6 eV and 0.76 at 9.3 eV.", "Spin–orbit coupling, which is left out, narrows the least direct gap by 0.12 eV, and may move the onsets by as much.", "The remaining notes are on the crystal's structure and ground state.", "The crystal lies 6 meV per atom above another structure of this formula, one from our own calculations in space group Cmce."]}, "run_times": {"this_property": ["HSE06 single point with band energies (7 atoms, 75 k-points, bands at 5 k-points): 10 s on 16 vCPUs (AMD EPYC).", "r²SCAN single point with independent-particle optics, 2 runs (7 atoms, 147 k-points): 7 s (1 k-point for the optics, 16 empty bands) and 39 s (29 empty bands) on 4 vCPUs (AMD EPYC).", "Together these used 5.7 vCPU-minutes."]}}